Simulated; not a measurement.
{"formula": "Cd2Sb2O7", "space_group": "Imma", "property": "refractive index and optical absorption", "method": {"name": "r²SCAN by independent particles, moved to HSE06's gap, without excitons, local fields, phonons or spin–orbit coupling", "program": "dft", "known_error": "In our tests on 54 crystals with direct gaps over 1.2 eV, it missed the refractive index measured below the gap by 3% on average, while Abbe numbers were about a quarter too high, and absorption near the edge was often only half the measured."}, "notes": ["If p, d or f levels of Sb form a band edge, spin–orbit coupling mixes them, which can brighten a weak or forbidden transition, though not one that parity forbids, and can shrink the spread between polarisations.", "The onsets share the error of HSE06's gap. In our tests on 31 oxides and halides of Zn, Cd, Ga, In, Ge, Sn or Sb, HSE06's gap was nearly always narrower than the measured one, by 0.55 eV on average.", "The remaining notes are on the crystal's structure and ground state.", "A real form can lie above another if it is made at high pressure or temperature. DFT can also misrank two forms, as r²SCAN puts rutile above anatase, and hcp Co above bcc.", "The gap of an oxide of Zn, Cd, In or tetravalent Sn in r²SCAN is often half the real one."], "structure": {"cell": {"a": 7.244, "b": 10.228, "c": 7.388}, "sites": [["Cd", "4a", 0, 0, 0], ["Cd", "4c", 0.25, 0.25, 0.25], ["Sb", "4b", 0, 0, 0.5], ["Sb", "4d", 0.25, 0.25, 0.75], ["O", "4e", 0, 0.25, 0.8468], ["O", "8h", 0, 0.0968, 0.2633], ["O", "16j", 0.2065, 0.1177, 0.5634]], "relaxed_in": "r²SCAN", "starting_structure": "a calculated one from the Materials Project"}, "values": {"refractive_index_at_long_wavelengths": 1.97, "electronic_permittivity": 3.88, "refractive_index_at_589_nm": 2.02, "refractive_index_at_589_nm_by_polarisation": {"along a": 2.03, "along b": 2.02, "along c": 2.0}, "birefringence_at_long_wavelengths": 0.021, "birefringence_at_589_nm": 0.025, "abbe_number": null, "onset_of_direct_absorption_at_1_per_μm_eV": 3.63, "onset_above_band_gap_eV": 1.1, "onset_of_direct_absorption_at_10_per_μm_eV": 4.47, "direct_absorption_at_589_nm_per_μm": 0, "efficiency_of_an_ideal_solar_cell_0.5_μm_thick_by_direct_absorption_percent": 1.0}, "ground_state": {"method": "r²SCAN", "program": "dft", "energy_above_hull_meV_per_atom": 12, "magnetic_order": "none"}, "notes_on_the_results": {"notes": ["Every transition is moved up by 1.02 eV, which makes the least direct gap 2.53 eV, as in HSE06. That is also its band gap.", "The transition across r²SCAN's least direct gap, at Γ, is forbidden or nearly so: its Kane energy 2|p|²/m is under 0.01 eV. The first transition at that point whose mean Kane energy is 1 eV or more lies 1.07 eV higher.", "Direct absorption that is under 1 per μm, but can still matter in a thick piece, begins at the least direct gap of 2.53 eV.", "Some polarisation reaches 1 per μm at 3.60 eV, and at 3.75 eV all of them do, a spread of 0.16 eV. By axis, it is first reached at 3.60 eV along a, 3.71 eV along b and 3.75 eV along c.", "Up to 10 eV, the mean ε₂, smoothed by 0.1 eV, has a peak of 3.1 at 7.9 eV.", "The mean index rises by 0.0370 from 656 to 486 nm, for an Abbe number of 27.4, which doesn't count, since the crystal absorbs at or near those wavelengths.", "Sunlight (AM1.5G) offers 5.8 mA/cm² above the band gap of 2.53 eV, of which a film 500 nm thick on a mirror, with no reflection at its front, absorbs 0.5. With only the radiative loss of a perfect absorber with that gap, a film's efficiency would be 1.0%.", "The remaining notes are on the crystal's structure and ground state.", "The crystal lies 12 meV per atom above another structure of this formula, one from the Materials Project in space group Fd-3m."]}, "run_times": {"this_property": ["HSE06 single point with band energies (22 atoms, 45 k-points, bands at 5 k-points): 29 s on 16 vCPUs (AMD EPYC).", "r²SCAN single point with independent-particle optics (22 atoms, 4×4×4 k-mesh, 174 bands, k·p interpolation between the k-points): 85 s on 4 vCPUs (AMD EPYC).", "r²SCAN single point with independent-particle optics (22 atoms, 4×4×4 k-mesh, 1 k-point for the optics, 31 empty bands): 24 s on 4 vCPUs (AMD EPYC).", "Together these used 15 vCPU-minutes."]}}